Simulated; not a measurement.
{"property": "adsorption energy", "adsorbate": "SiMe3(OMe)", "adsorbate_name": "methoxytrimethylsilane", "adsorbate_formula": "C4H12OSi", "surface": "bare α-Al₂O₃(0001)", "series": ["Adsorption of trimethylsilyl compounds, Me3SiX, on bare α-Al₂O₃(0001), changing the group X", "Adsorption of SiMe3(OMe) on bare oxides, changing the oxide", "Adsorption of SiMe3(OMe) on α-Al₂O₃(0001), changing how the surface is ended"], "definition": "The energy of the slab with one adsorbate, less those of the relaxed clean slab and the free adsorbate, so that a negative one means binding. It has no zero-point, thermal or spin–orbit term.", "method": "Plane-wave PAW DFT, with a dipole correction and Gaussian smearing of 0.01 eV, extrapolated to none. r²SCAN+rVV10 relaxed the slabs at a cutoff of 570 eV with the Γ point. rev-vdW-DF2, RPBE-D3, HSE06-D3 and ωB97M-V are self-consistent single points on those structures, at 510 eV (570 for ωB97M-V). D3 is the dftd3 library's, with zero damping for RPBE and Becke–Johnson damping for HSE06. The free adsorbate is in a box, at Γ, relaxed from a conformer that the learned potential OrbMol chose. The DFT code's cutoffs are the middle of a smooth edge, and its single points have its search for lower electronic states. The slab's runs have no spin, and that with the adsorbate was tested for a magnetic state.", "slab": "The slab was cut from the bulk crystal, with 4 Al–O₃–Al layers, of which the lowest is held. Its back is bare and relaxed. Its cell has 56 Al and 84 O, and one adsorbate on one side, which is 0.73 per nm².", "search": "The learned potential PET-MAD with D3 and another learned potential proposed poses from 240 starts and 48 further moves. DFT took a few steps in 12 trials, and went on to relax 5. The search was for the whole molecule, and didn't look for its reactions, whose products may lie much lower. Starts were put in contact, so a barrier may lie between the gas and a structure here.", "known_errors": "Against 25 measured energies of small molecules on bare MgO, TiO₂ and ZnO, r²SCAN+rVV10 passed our check. It missed them by 0.12 eV on average (20% of their mean), always binding too strongly, and changes between like cases by 0.08 eV (23%). The other methods' errors in the energies were 9% in rev-vdW-DF2, 17% in RPBE-D3, 24% in HSE06-D3 and 19% in ωB97M-V. None of those adsorbates had Si, so this case counts as unchecked. In 76 adsorptions of molecules on silicon and, less often, its oxide and nitride, mostly weak ones, the mean differences from our values corrected to CCSD(T) were 8% (0.05 eV) for r²SCAN+rVV10, 10% for rev-vdW-DF2, 12% for ωB97M-V, 15% for RPBE-D3 and 17% for HSE06-D3. In 70 random cases, two searches that were at least as thorough as this one differed by over 0.05 eV in five (by up to 1.2 eV, or about 50%), and in a sixth only one of them found a minimum with the molecule whole. So a lower structure is missed in a few per cent or more. In 25 cases, 1.3 to 2 times the area moved the energy by 0.02 eV on average (1%), and 0.19 at most. In 27 cases on nine crystalline faces, a slab half as thick again moved it by 0.01 eV on average (1%) and 0.08 at most, but on rutile TiO₂(110) the thickness moved it by up to 0.3 eV (12%).", "adsorption_energy_eV": {"r²SCAN+rVV10": -2.0, "rev-vdW-DF2": -1.8, "RPBE-D3": -1.84, "HSE06-D3": -2.15, "ωB97M-V": -2.05}, "agreement": "The 5 functionals agree on the sign. They span 0.35 eV, or 17% of r²SCAN+rVV10's value.", "lower_product_from_another_start": {"about": "So in r²SCAN+rVV10 the whole adsorbate is at best metastable. The barrier to this wasn't calculated and may be high, and other products may lie lower.", "binding": "It is split into C3H9OSi (bonded to the surface's Al and O) and CH3 (bonded to the surface's Al). Within the adsorbate 1 Si–C bond opened. Within the slab 1 Al–O bond opened.", "energy_from_the_same_zero_eV": {"r²SCAN+rVV10": -2.09, "rev-vdW-DF2": -1.87, "RPBE-D3": -1.89, "HSE06-D3": -2.2, "ωB97M-V": -2.19}}, "log10_of_the_desorption_rate_per_s": {"about": "Only an estimate, which takes the binding energy for the barrier. Its prefactor of 1e16 per second is assumed, and could be off by two or three powers of ten. Each 0.1 eV of error in the energy is about another, and r²SCAN+rVV10 mostly binds too strongly, so the true rate is probably higher, and may lie outside the range. A reaction may come first.", "150 °C": {"r²SCAN+rVV10": -8, "range_over_the_functionals": [-10, -5]}, "300 °C": {"r²SCAN+rVV10": -2, "range_over_the_functionals": [-3, 0]}}, "in_r²SCAN+rVV10": {"geometry": {"about": "A bond here is a distance within 0.4 Å of the sum of two covalent radii, or 0.3 Å with H.", "binding": "Its O is bonded to 1 Al of the surface.", "bonds_to_the_surface": {"adsorbate O (which had bonds to 1 C and 1 Si) to surface Al (which had bonds to 3 O)": {"ang": [1.88], "bond_index_ICOBI": [0.41]}}, "height_of_its_lowest_O_over_the_outermost_Al_and_O_ang": 2.32, "its_most_changed_bonds_free_and_adsorbed_ang": {"Si–O": [[1.653, 1.731]], "C–O": [[1.413, 1.461]], "Si–C": [[1.868, 1.848], [1.858, 1.849], [1.868, 1.863]]}, "angles_free_and_adsorbed_deg": {"at its bonded O": [[122.8], [119.3]]}, "largest_move_in_the_slab_but_for_H_ang": {"Al": 0.34}, "shortest_distance_to_its_periodic_images_ang": 7.33}, "parts_of_the_energy_eV": {"straining_the_slab": 0.38, "straining_the_adsorbate": 0.19, "joining_the_two_in_those_shapes": -2.57}, "rVV10's_term_within_the_whole_eV": -0.42, "bader_charges_e": {"net_on_the_adsorbate's_atoms": 0.0, "at_its_closest_bonds_before_and_after": {"adsorbate O (which had bonds to 1 C and 1 Si)": [-1.42, -1.47], "surface Al (which had bonds to 3 O)": [2.55, 2.58]}}, "dipole_of_the_free_adsorbate_debye": 0.98, "shift_of_the_vacuum_level_on_adsorption_eV": -0.74, "structure": {"about": "In Å, from the slab's nearest atom, with z along the outward normal.", "cell_ang": [[12.576, 0.0, 0.0], [-6.288, 10.891, 0.0], [0.0, 0.0, 28.0]], "adsorbate": ["Si -0.18 1.30 2.93", "C 1.14 2.57 2.64", "H 1.02 3.41 3.33", "H 1.09 2.94 1.62", "H 2.14 2.14 2.80", "C -1.89 1.89 2.57", "H -2.59 1.05 2.60", "H -2.19 2.62 3.32", "H -1.97 2.35 1.59", "C -0.09 0.61 4.66", "H -0.33 1.42 5.36", "H 0.90 0.24 4.93", "H -0.81 -0.19 4.83", "C 0.93 -1.15 2.35", "O 0.14 -0.03 1.87", "H 1.92 -0.80 2.65", "H 1.04 -1.86 1.53", "H 0.42 -1.61 3.19"], "nearest_atoms_of_the_slab": ["Al 0.00 0.00 0.00", "O 0.62 -3.01 -0.47", "O 0.68 4.06 -0.48", "O -2.19 3.58 -0.48", "O 1.53 -0.59 -0.52", "O 2.29 2.04 -0.47", "O -2.91 0.96 -0.48", "O -0.27 1.63 -0.48", "O -1.27 -1.05 -0.50", "Al -1.78 2.05 -1.35", "O 3.18 -2.62 -0.47", "Al 3.60 3.10 -0.39", "Al 1.78 -2.06 -1.63", "Al -0.90 4.67 -0.44", "Al 0.89 2.56 -1.62", "Al -4.49 1.55 -0.38", "Al 0.90 -4.68 -0.43", "Al -0.89 -2.57 -1.34", "O 3.32 4.77 -0.48", "O -4.77 3.21 -0.48", "Al 1.80 5.18 -1.34"]}}, "orbital_levels_from_the_vacuum_eV": {"about": "A thin slab's edges differ from a thick crystal's, and may be those of either face. An empty level within 1.2 eV of the vacuum is left out.", "r²SCAN+rVV10": {"clean_slab_over_the_whole_zone": {"highest_filled": -6.63, "lowest_empty": -1.29}, "free_adsorbate": {"highest_filled": -6.44}, "with_the_adsorbate_on_the_mesh": {"highest_filled": -5.82, "shares_of_those_on_the_adsorbate": [0.01]}}, "HSE06": {"clean_slab_over_the_whole_zone": {"highest_filled": -7.37}, "free_adsorbate": {"highest_filled": -7.24}, "with_the_adsorbate_on_the_mesh": {"highest_filled": -6.59, "shares_of_those_on_the_adsorbate": [0.0]}}}, "runs_below": "They are those on the slab with its adsorbate, and any that ran out of memory. The references' had like inputs, and are left out with their warnings. The first steps were stopped after six on purpose, which the DFT code can call a failure.", "run_times": ["relaxations with a learned potential, and not DFT (158 atoms): 39 s on one shared H100.", "search for poses with the learned potential PET-MAD-S 1.6.0 and D3 (158 atoms): 3,222 s on 16 vCPUs (AMD EPYC).", "r²SCAN+rVV10 first steps from several poses in the DFT code, 4 runs (158 atoms): 235 to 403 s each on 8 vCPUs (AMD EPYC, Intel Xeon).", "r²SCAN+rVV10 relaxation, 5 runs (158 atoms): 171 to 382 s each on 8 vCPUs (AMD EPYC, Intel Xeon).", "r²SCAN+rVV10 single point, 3 runs (158 atoms): 120 to 246 s each on 8 vCPUs (AMD EPYC).", "rev-vdW-DF2 and RPBE single points, 2 runs (158 atoms): 54 to 55 s each on 8 vCPUs (AMD EPYC).", "HSE06 single point, 2 runs (158 atoms): 15 to 16 s each on one H200.", "ωB97M-V single point, 2 runs (158 atoms): 18 to 24 s each on one H200."]}